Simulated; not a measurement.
{"series": "on hydroxylated hexagonal La₂O₃(0001), with 10.0 OH per nm²: first M(C₅H₅)(NMe₂)₃ binds at O–H and loses NMe₂ as HNMe₂; and in this step H₂O replaces the grafted group's NMe₂ with OH, releasing HNMe₂", "what_changes": "the central atom M", "about": "These values are gathered from the members' own records, and the series may have further members that aren't given here. A pair of members is compared in the methods that have both. The methods disagree on it if two put it in opposite orders, each by more than any stated margin, and it's otherwise too close to tell if one is within that margin. Signs are counted likewise. A percentage is null where the mean size is within the margin. Agreement between methods doesn't show that they're right.", "quantities": [{"quantity": "the barrier from the lowest earlier minimum on the surface to the saddle, in eV", "methods_and_checks": ["Plane-wave PAW DFT on slabs in the DFT code, with no zero-point terms. A learned potential proposed the structures, r²SCAN+rVV10 converged them, and any other method is a single point on those. This sort of step missed our check against measurements. Against 4 measured apparent activation energies, of silanes with silica's OH and of water with Al–CH₃, with zero-point terms added, r²SCAN+rVV10 was off by 0.27 eV on average (31% of their mean size), and too low in 2. On the same structures the error was 0.26 eV (30%) in HSE06-D3(BJ), 0.28 eV (33%) in rev-vdW-DF2, 0.48 eV (56%) in RPBE. Of 5 differences over 0.3 eV between those cases, r²SCAN+rVV10 had the right sign in 3, and was off by 0.45 eV (55%) on average. One reference was measured in supercritical CO₂, and one is our slope through two measured rates. No barrier of a metal precursor, or on a nitride, was checked. As a rough test of energies, one molecule's ligand exchanges in r²SCAN+rVV10 released this share of a whole cycle's measured heat, which includes the film's condensation: 72% for Al₂O₃. RPBE has no dispersion term, so can put a state that dispersion binds, as it does a large adsorbed molecule, far too high. The methods' agreement is therefore also counted without it."], "members": [{"member": "Hf", "note": "Its own record lists a doubt. It counts from the gas bound at another site.", "r²SCAN+rVV10": 0.22, "HSE06-D3(BJ)": 0.27, "rev-vdW-DF2": 0.22, "RPBE": 0.31, "ωB97M-V": 0.25}, {"member": "Zr", "note": "Its own record lists a doubt. It counts from the gas bound at another site.", "r²SCAN+rVV10": 0.43, "HSE06-D3(BJ)": 0.56, "rev-vdW-DF2": 0.44, "RPBE": 0.4, "ωB97M-V": 0.47}], "agreement": {"margin": 0.03, "all methods but RPBE": {"on_each_member's_sign": {"agree": 2, "disagree": 0}, "on_each_pair's_order": {"agree": 1, "disagree": 0}}, "all methods": {"on_each_member's_sign": {"agree": 2, "disagree": 0}, "on_each_pair's_order": {"agree": 1, "disagree": 0}}, "HSE06-D3(BJ) against r²SCAN+rVV10": {"on_each_member's_sign": {"agree": 2, "disagree": 0}, "on_each_pair's_order": {"agree": 1, "disagree": 0}, "mean_difference": 0.09, "mean_absolute_difference_as_percent_of_the_mean_size": 27.7, "mean_absolute_difference_in_changes_between_members_as_percent_of_their_mean_size": 38.1}, "rev-vdW-DF2 against r²SCAN+rVV10": {"on_each_member's_sign": {"agree": 2, "disagree": 0}, "on_each_pair's_order": {"agree": 1, "disagree": 0}, "mean_difference": 0.005, "mean_absolute_difference_as_percent_of_the_mean_size": 1.5, "mean_absolute_difference_in_changes_between_members_as_percent_of_their_mean_size": 4.8}, "ωB97M-V against r²SCAN+rVV10": {"on_each_member's_sign": {"agree": 2, "disagree": 0}, "on_each_pair's_order": {"agree": 1, "disagree": 0}, "mean_difference": 0.035, "mean_absolute_difference_as_percent_of_the_mean_size": 10.8, "mean_absolute_difference_in_changes_between_members_as_percent_of_their_mean_size": 4.8}, "RPBE against r²SCAN+rVV10": {"on_each_member's_sign": {"agree": 2, "disagree": 0}, "on_each_pair's_order": {"agree": 1, "disagree": 0}, "mean_difference": 0.03, "mean_absolute_difference_as_percent_of_the_mean_size": 18.5, "mean_absolute_difference_in_changes_between_members_as_percent_of_their_mean_size": 57.1}}}, {"quantity": "the largest rise on the whole way from the reactants to the products, any desorption included, in eV", "methods_and_checks": ["Plane-wave PAW DFT on slabs in the DFT code, with no zero-point terms. A learned potential proposed the structures, r²SCAN+rVV10 converged them, and any other method is a single point on those. This sort of step missed our check against measurements. Against 4 measured apparent activation energies, of silanes with silica's OH and of water with Al–CH₃, with zero-point terms added, r²SCAN+rVV10 was off by 0.27 eV on average (31% of their mean size), and too low in 2. On the same structures the error was 0.26 eV (30%) in HSE06-D3(BJ), 0.28 eV (33%) in rev-vdW-DF2, 0.48 eV (56%) in RPBE. Of 5 differences over 0.3 eV between those cases, r²SCAN+rVV10 had the right sign in 3, and was off by 0.45 eV (55%) on average. One reference was measured in supercritical CO₂, and one is our slope through two measured rates. No barrier of a metal precursor, or on a nitride, was checked. As a rough test of energies, one molecule's ligand exchanges in r²SCAN+rVV10 released this share of a whole cycle's measured heat, which includes the film's condensation: 72% for Al₂O₃. RPBE has no dispersion term, so can put a state that dispersion binds, as it does a large adsorbed molecule, far too high. The methods' agreement is therefore also counted without it."], "members": [{"member": "Hf", "note": "Its own record lists a doubt. It counts from the gas bound at another site.", "r²SCAN+rVV10": 0.22, "HSE06-D3(BJ)": 0.27, "rev-vdW-DF2": 0.22, "RPBE": 0.31, "ωB97M-V": 0.25}, {"member": "Zr", "note": "Its own record lists a doubt. It counts from the gas bound at another site.", "r²SCAN+rVV10": 0.43, "HSE06-D3(BJ)": 0.56, "rev-vdW-DF2": 0.44, "RPBE": 0.4, "ωB97M-V": 0.47}], "agreement": {"margin": 0.03, "all methods but RPBE": {"on_each_member's_sign": {"agree": 2, "disagree": 0}, "on_each_pair's_order": {"agree": 1, "disagree": 0}}, "all methods": {"on_each_member's_sign": {"agree": 2, "disagree": 0}, "on_each_pair's_order": {"agree": 1, "disagree": 0}}, "HSE06-D3(BJ) against r²SCAN+rVV10": {"on_each_member's_sign": {"agree": 2, "disagree": 0}, "on_each_pair's_order": {"agree": 1, "disagree": 0}, "mean_difference": 0.09, "mean_absolute_difference_as_percent_of_the_mean_size": 27.7, "mean_absolute_difference_in_changes_between_members_as_percent_of_their_mean_size": 38.1}, "rev-vdW-DF2 against r²SCAN+rVV10": {"on_each_member's_sign": {"agree": 2, "disagree": 0}, "on_each_pair's_order": {"agree": 1, "disagree": 0}, "mean_difference": 0.005, "mean_absolute_difference_as_percent_of_the_mean_size": 1.5, "mean_absolute_difference_in_changes_between_members_as_percent_of_their_mean_size": 4.8}, "ωB97M-V against r²SCAN+rVV10": {"on_each_member's_sign": {"agree": 2, "disagree": 0}, "on_each_pair's_order": {"agree": 1, "disagree": 0}, "mean_difference": 0.035, "mean_absolute_difference_as_percent_of_the_mean_size": 10.8, "mean_absolute_difference_in_changes_between_members_as_percent_of_their_mean_size": 4.8}, "RPBE against r²SCAN+rVV10": {"on_each_member's_sign": {"agree": 2, "disagree": 0}, "on_each_pair's_order": {"agree": 1, "disagree": 0}, "mean_difference": 0.03, "mean_absolute_difference_as_percent_of_the_mean_size": 18.5, "mean_absolute_difference_in_changes_between_members_as_percent_of_their_mean_size": 57.1}}}, {"quantity": "the saddle's energy from the gas, in eV", "methods_and_checks": ["Plane-wave PAW DFT on slabs in the DFT code, with no zero-point terms. A learned potential proposed the structures, r²SCAN+rVV10 converged them, and any other method is a single point on those. This sort of step missed our check against measurements. Against 4 measured apparent activation energies, of silanes with silica's OH and of water with Al–CH₃, with zero-point terms added, r²SCAN+rVV10 was off by 0.27 eV on average (31% of their mean size), and too low in 2. On the same structures the error was 0.26 eV (30%) in HSE06-D3(BJ), 0.28 eV (33%) in rev-vdW-DF2, 0.48 eV (56%) in RPBE. Of 5 differences over 0.3 eV between those cases, r²SCAN+rVV10 had the right sign in 3, and was off by 0.45 eV (55%) on average. One reference was measured in supercritical CO₂, and one is our slope through two measured rates. No barrier of a metal precursor, or on a nitride, was checked. As a rough test of energies, one molecule's ligand exchanges in r²SCAN+rVV10 released this share of a whole cycle's measured heat, which includes the film's condensation: 72% for Al₂O₃. RPBE has no dispersion term, so can put a state that dispersion binds, as it does a large adsorbed molecule, far too high. The methods' agreement is therefore also counted without it."], "members": [{"member": "Hf", "note": "Its own record lists a doubt.", "r²SCAN+rVV10": -0.62, "HSE06-D3(BJ)": -0.47, "rev-vdW-DF2": -0.5, "RPBE": -0.01, "ωB97M-V": -0.53}, {"member": "Zr", "note": "Its own record lists a doubt.", "r²SCAN+rVV10": -0.45, "HSE06-D3(BJ)": -0.3, "rev-vdW-DF2": -0.34, "RPBE": 0.15, "ωB97M-V": -0.31}], "agreement": {"margin": 0.03, "all methods but RPBE": {"on_each_member's_sign": {"agree": 2, "disagree": 0}, "on_each_pair's_order": {"agree": 1, "disagree": 0}}, "all methods": {"on_each_member's_sign": {"agree": 0, "disagree": 1, "too_close_to_tell": 1}, "on_each_pair's_order": {"agree": 1, "disagree": 0}}, "HSE06-D3(BJ) against r²SCAN+rVV10": {"on_each_member's_sign": {"agree": 2, "disagree": 0}, "on_each_pair's_order": {"agree": 1, "disagree": 0}, "mean_difference": 0.15, "mean_absolute_difference_as_percent_of_the_mean_size": 28.0, "mean_absolute_difference_in_changes_between_members_as_percent_of_their_mean_size": 0.0}, "rev-vdW-DF2 against r²SCAN+rVV10": {"on_each_member's_sign": {"agree": 2, "disagree": 0}, "on_each_pair's_order": {"agree": 1, "disagree": 0}, "mean_difference": 0.115, "mean_absolute_difference_as_percent_of_the_mean_size": 21.5, "mean_absolute_difference_in_changes_between_members_as_percent_of_their_mean_size": 5.9}, "ωB97M-V against r²SCAN+rVV10": {"on_each_member's_sign": {"agree": 2, "disagree": 0}, "on_each_pair's_order": {"agree": 1, "disagree": 0}, "mean_difference": 0.115, "mean_absolute_difference_as_percent_of_the_mean_size": 21.5, "mean_absolute_difference_in_changes_between_members_as_percent_of_their_mean_size": 29.4}, "RPBE against r²SCAN+rVV10": {"on_each_member's_sign": {"agree": 0, "disagree": 1, "too_close_to_tell": 1}, "on_each_pair's_order": {"agree": 1, "disagree": 0}, "mean_difference": 0.605, "mean_absolute_difference_as_percent_of_the_mean_size": 113.1, "mean_absolute_difference_in_changes_between_members_as_percent_of_their_mean_size": 5.9}}}, {"quantity": "the adsorption energy, in eV", "methods_and_checks": ["Plane-wave PAW DFT on slabs in the DFT code, with no zero-point terms. A learned potential proposed the structures, r²SCAN+rVV10 converged them, and any other method is a single point on those. This sort of step missed our check against measurements. Against 4 measured apparent activation energies, of silanes with silica's OH and of water with Al–CH₃, with zero-point terms added, r²SCAN+rVV10 was off by 0.27 eV on average (31% of their mean size), and too low in 2. On the same structures the error was 0.26 eV (30%) in HSE06-D3(BJ), 0.28 eV (33%) in rev-vdW-DF2, 0.48 eV (56%) in RPBE. Of 5 differences over 0.3 eV between those cases, r²SCAN+rVV10 had the right sign in 3, and was off by 0.45 eV (55%) on average. One reference was measured in supercritical CO₂, and one is our slope through two measured rates. No barrier of a metal precursor, or on a nitride, was checked. As a rough test of energies, one molecule's ligand exchanges in r²SCAN+rVV10 released this share of a whole cycle's measured heat, which includes the film's condensation: 72% for Al₂O₃. RPBE has no dispersion term, so can put a state that dispersion binds, as it does a large adsorbed molecule, far too high. The methods' agreement is therefore also counted without it."], "members": [{"member": "Hf", "note": "Its own record lists a doubt. In its adsorbed state a bond of the surface's own has already changed.", "r²SCAN+rVV10": -0.84, "HSE06-D3(BJ)": -0.73, "rev-vdW-DF2": -0.72, "RPBE": -0.32, "ωB97M-V": -0.78}, {"member": "Zr", "note": "Its own record lists a doubt. In its adsorbed state a bond of the surface's own has already changed.", "r²SCAN+rVV10": -0.88, "HSE06-D3(BJ)": -0.86, "rev-vdW-DF2": -0.78, "RPBE": -0.25, "ωB97M-V": -0.78}], "agreement": {"margin": 0.03, "all methods but RPBE": {"on_each_member's_sign": {"agree": 2, "disagree": 0}, "on_each_pair's_order": {"agree": 0, "disagree": 0, "too_close_to_tell": 1}}, "all methods": {"on_each_member's_sign": {"agree": 2, "disagree": 0}, "on_each_pair's_order": {"agree": 0, "disagree": 1}}, "HSE06-D3(BJ) against r²SCAN+rVV10": {"on_each_member's_sign": {"agree": 2, "disagree": 0}, "on_each_pair's_order": {"agree": 1, "disagree": 0}, "mean_difference": 0.065, "mean_absolute_difference_as_percent_of_the_mean_size": 7.6, "mean_absolute_difference_in_changes_between_members_as_percent_of_their_mean_size": 225.0}, "rev-vdW-DF2 against r²SCAN+rVV10": {"on_each_member's_sign": {"agree": 2, "disagree": 0}, "on_each_pair's_order": {"agree": 1, "disagree": 0}, "mean_difference": 0.11, "mean_absolute_difference_as_percent_of_the_mean_size": 12.8, "mean_absolute_difference_in_changes_between_members_as_percent_of_their_mean_size": 50.0}, "ωB97M-V against r²SCAN+rVV10": {"on_each_member's_sign": {"agree": 2, "disagree": 0}, "on_each_pair's_order": {"agree": 0, "disagree": 0, "too_close_to_tell": 1}, "mean_difference": 0.08, "mean_absolute_difference_as_percent_of_the_mean_size": 9.3, "mean_absolute_difference_in_changes_between_members_as_percent_of_their_mean_size": 100.0}, "RPBE against r²SCAN+rVV10": {"on_each_member's_sign": {"agree": 2, "disagree": 0}, "on_each_pair's_order": {"agree": 0, "disagree": 1}, "mean_difference": 0.575, "mean_absolute_difference_as_percent_of_the_mean_size": 66.9, "mean_absolute_difference_in_changes_between_members_as_percent_of_their_mean_size": 275.0}}}, {"quantity": "the reaction energy, in eV", "methods_and_checks": ["Plane-wave PAW DFT on slabs in the DFT code, with no zero-point terms. A learned potential proposed the structures, r²SCAN+rVV10 converged them, and any other method is a single point on those. This sort of step missed our check against measurements. Against 4 measured apparent activation energies, of silanes with silica's OH and of water with Al–CH₃, with zero-point terms added, r²SCAN+rVV10 was off by 0.27 eV on average (31% of their mean size), and too low in 2. On the same structures the error was 0.26 eV (30%) in HSE06-D3(BJ), 0.28 eV (33%) in rev-vdW-DF2, 0.48 eV (56%) in RPBE. Of 5 differences over 0.3 eV between those cases, r²SCAN+rVV10 had the right sign in 3, and was off by 0.45 eV (55%) on average. One reference was measured in supercritical CO₂, and one is our slope through two measured rates. No barrier of a metal precursor, or on a nitride, was checked. As a rough test of energies, one molecule's ligand exchanges in r²SCAN+rVV10 released this share of a whole cycle's measured heat, which includes the film's condensation: 72% for Al₂O₃. RPBE has no dispersion term, so can put a state that dispersion binds, as it does a large adsorbed molecule, far too high. The methods' agreement is therefore also counted without it."], "members": [{"member": "Hf", "note": "Its own record lists a doubt.", "r²SCAN+rVV10": -1.34, "HSE06-D3(BJ)": -1.26, "rev-vdW-DF2": -1.23, "RPBE": -1.61, "ωB97M-V": -1.38}, {"member": "Zr", "note": "Its own record lists a doubt.", "r²SCAN+rVV10": -0.95, "HSE06-D3(BJ)": -0.84, "rev-vdW-DF2": -0.9, "RPBE": -1.18, "ωB97M-V": -0.93}], "agreement": {"margin": 0.03, "all methods but RPBE": {"on_each_member's_sign": {"agree": 2, "disagree": 0}, "on_each_pair's_order": {"agree": 1, "disagree": 0}}, "all methods": {"on_each_member's_sign": {"agree": 2, "disagree": 0}, "on_each_pair's_order": {"agree": 1, "disagree": 0}}, "HSE06-D3(BJ) against r²SCAN+rVV10": {"on_each_member's_sign": {"agree": 2, "disagree": 0}, "on_each_pair's_order": {"agree": 1, "disagree": 0}, "mean_difference": 0.095, "mean_absolute_difference_as_percent_of_the_mean_size": 8.3, "mean_absolute_difference_in_changes_between_members_as_percent_of_their_mean_size": 7.7}, "rev-vdW-DF2 against r²SCAN+rVV10": {"on_each_member's_sign": {"agree": 2, "disagree": 0}, "on_each_pair's_order": {"agree": 1, "disagree": 0}, "mean_difference": 0.08, "mean_absolute_difference_as_percent_of_the_mean_size": 7.0, "mean_absolute_difference_in_changes_between_members_as_percent_of_their_mean_size": 15.4}, "ωB97M-V against r²SCAN+rVV10": {"on_each_member's_sign": {"agree": 2, "disagree": 0}, "on_each_pair's_order": {"agree": 1, "disagree": 0}, "mean_difference": -0.01, "mean_absolute_difference_as_percent_of_the_mean_size": 2.6, "mean_absolute_difference_in_changes_between_members_as_percent_of_their_mean_size": 15.4}, "RPBE against r²SCAN+rVV10": {"on_each_member's_sign": {"agree": 2, "disagree": 0}, "on_each_pair's_order": {"agree": 1, "disagree": 0}, "mean_difference": -0.25, "mean_absolute_difference_as_percent_of_the_mean_size": 21.8, "mean_absolute_difference_in_changes_between_members_as_percent_of_their_mean_size": 10.3}}}]}